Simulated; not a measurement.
{"formula": "CaVSi2O7", "space_group": "C2", "property": "effective masses", "method": {"name": "r²SCAN+U without spin–orbit coupling or phonons, as the bare bands' conductivity masses, averaged over each edge's carriers at 300 K", "program": "The DFT code and BoltzTraP2 26.3.1"}, "notes": ["A carrier's mass is the harmonic mean over directions.", "The distance to the next band is the least at one k-point, among the states within 0.1 eV of the edge.", "A density-of-states mass is that of one band with both spins which would hold as many carriers.", "The moments are held in their order, which a real crystal may have lost at 300 K. Another order, even of nearly the same energy, can halve or double a heavy mass.", "These masses can depend strongly on the U, and with the same U two codes differed by a quarter in one of our tests. Real carriers in such a crystal may hop as small polarons, which are left out.", "Coordinates of k are in the reciprocal axes of the conventional cell.", "The remaining notes are on the crystal's structure and ground state.", "r²SCAN+U can choose the wrong magnetic order, or give one to a crystal that really has none.", "A U can give moments to a compound with one d electron that really has none, as it does the metal SrVO₃, and VO₂, whose ions really pair."], "caution": "Some of these results are doubtful; see the notes after them.", "values": {"electron_mass_mₑ": 8.2, "electron_masses_by_direction_mₑ": {"at 2° from the normal to the ab plane": 4.7, "at 2° from a": 12, "along b": 14}, "electron_density_of_states_mass_mₑ": 4.3, "effective_density_of_conduction_states_at_300_K_per_cm3": 2.2e+20, "conduction_bottom_at": "zone-boundary point k = (0, 1, 0)", "distance_to_the_next_conduction_band_of_its_spin_eV": 0.04, "distance_to_the_conduction_bottom_of_the_other_spin_eV": 0.83, "hole_mass_mₑ": 9.3, "hole_masses_by_direction_mₑ": {"at 22° from [101]": 4.9, "along b": 11, "along [10−1]": 34}, "hole_density_of_states_mass_mₑ": 6.4, "effective_density_of_valence_states_at_300_K_per_cm3": 4e+20, "valence_top_at": "zone-boundary point k = (0, 1, 0.5)", "distance_to_the_next_valence_band_of_its_spin_eV": 1.05, "distance_to_the_valence_top_of_the_other_spin_eV": 1.02}, "structure": {"cell": {"a": 6.645, "b": 8.261, "c": 4.558, "beta": 99.53}, "sites": [["Ca", "2a", 0, 0, 0], ["V", "2a", 0, 0.6038, 0], ["Si", "4c", 0.2161, 0.2763, 0.4245], ["O", "2b", 0, 0.1993, 0.5], ["O", "4c", 0.1256, 0.7858, 0.27], ["O", "4c", 0.1749, 0.4428, 0.2384], ["O", "4c", 0.2124, 0.6341, 0.7904]], "relaxed_in": "r²SCAN+U (U = 1 eV on V)", "starting_structure": "a calculated one from the Alexandria database"}, "ground_state": {"method": "r²SCAN+U", "program": "dft", "energy_above_hull_meV_per_atom": 56, "magnetic_order": "ferromagnetic"}, "notes_on_the_results": {"notes": ["The gap of these bands, 1.42 eV, is well under HSE06's, 3.06, but HSE06 can overstate the gaps of such compounds, so either may be the nearer."], "on_the_method": {"known_error": "We have no test on magnets or on bands as narrow as its electrons' and holes', whose masses depend strongly on the functional and the U, and whose real carriers often hop as small polarons."}}, "run_times": {"this_property": ["r²SCAN+U single point with band energies, 4 runs (11 atoms, 384 k-points, spin-polarised): from 23 s (bands at 125 k-points) to 37 s (bands at 320 k-points) on 16 vCPUs (AMD EPYC), summing to 2.2 min.", "BoltzTraP2, band interpolation and Boltzmann transport (11 atoms, 3 bands, 386 irreducible k-points): 5 s on 4 vCPUs (AMD EPYC).", "Together these used 35 vCPU-minutes."]}}